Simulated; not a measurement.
{"formula": "HfH2S", "space_group": "R3m", "property": "lattice thermal conductivity", "of": {"temperature_K": 300}, "method": {"name": "the phonons' Boltzmann equation with three-phonon, four-phonon and isotope scattering, and wave-like tunnelling between branches, on forces from r²SCAN", "program": "The DFT code, phono3py 4.13 and FourPhonon 1.3, with our own scripts for the force constants", "known_error": "In our test of r²SCAN near 300 K on 44 crystals that are bonded in three dimensions, it lay typically 13% above single crystals' measured values and 50% above polycrystals', and one in ten was off by a factor of 2. None of those was a metal or a magnet, or held hydrogen."}, "notes": ["The conductivity is a mean over directions, for the perfect lattice as it is at 0 K, whether or not that survives to this temperature.", "The force constants were fitted to the forces in 150 randomly displaced supercells, with Born charges found by perturbation theory with r²SCAN.", "The strongest bonds set the cubic forces' share, which says little of a loosely held atom.", "The carriers' medians are weighted by the heat that each mode carries, and that of the free path needn't be the product of the other two. These medians follow whichever modes still carry the heat, so more scattering can raise them.", "Branches are counted from the lowest at each wavevector.", "The phonons' mesh has 3,375 wavevectors, and a listed mode's share of the heat is that of all its equivalent wavevectors together. The modes nearest Γ also stand for the longer waves that the mesh misses, so their shares, and those of the lowest frequencies, depend on the mesh.", "The grains' walls are taken to scatter every phonon. The values by axis within one grain include tunnelling.", "The crystal is taken as perfectly ordered, and any mixing of its elements on one kind of site, as in a solid solution, would usually lower the conductivity, and greatly if their masses differ widely.", "Hydrogen's zero-point motion is large, and its effect on the force constants is left out. In our test, r²SCAN gave LiH 1.5 times its measured conductivity, and NaH 3 times a pressed pellet's.", "Wavevectors q are in the reciprocal axes of the conventional cell.", "The values leave out spin–orbit coupling."], "values": {"conductivity_W_per_m_K": 31, "conductivity_by_axis_W_per_m_K": {"a": 32, "b": 32, "c": 31}, "isotopically_pure_conductivity_W_per_m_K": 32, "conductivity_in_100_nm_grains_W_per_m_K": 15, "conductivity_by_axis_within_one_100_nm_grain_W_per_m_K": {"a": 16, "b": 16, "c": 11}, "frequency_below_which_heat_is_carried_in_100_nm_grains_cm-1": {"50%": 110, "90%": 171}, "percent_of_heat_by_the_lowest_three_branches_in_100_nm_grains": 93, "lattice_thermal_diffusivity_mm2_per_s": 15, "isochoric_heat_capacity_MJ_per_m3_K": 2.05, "heat_carriers": {"median_free_path_nm": 110, "median_speed_km_per_s": 3.0, "median_lifetime_ps": 29, "percent_of_heat_capacity_that_carries_half_the_heat": 2.0}, "frequency_below_which_heat_is_carried_cm-1": {"50%": 84, "90%": 140}, "percent_of_heat_by_frequency_cm-1": {"0 to 20": 4, "20 to 40": 12, "40 to 60": 20, "60 to 80": 12, "80 to 100": 13, "100 to 120": 16, "120 to 140": 13, "140 to 160": 4, "160 to 180": 2, "over 180": 4}, "percent_of_heat_by_branch": {"1": 25, "2": 36, "3": 36, "4": 0, "5": 1, "6": 0, "7 to 12": 2}, "modes_that_carry_the_most_heat": [{"branch": 3, "at": "q = (1/15, 0, 1/5)", "equivalent_wavevectors": 6, "frequency_cm-1": 50, "speed_km_per_s": 5.4, "lifetime_ps": 110, "percent_of_heat": 3.2}, {"branch": 1, "at": "q = (1/15, 0, 0)", "equivalent_wavevectors": 6, "frequency_cm-1": 23, "speed_km_per_s": 3.0, "lifetime_ps": 290, "percent_of_heat": 3.1}, {"branch": 3, "at": "q = (1/15, 0, 0)", "equivalent_wavevectors": 6, "frequency_cm-1": 44, "speed_km_per_s": 5.7, "lifetime_ps": 76, "percent_of_heat": 3.0}, {"branch": 3, "at": "q = (0, 1/15, 1/5)", "equivalent_wavevectors": 6, "frequency_cm-1": 48, "speed_km_per_s": 5.1, "lifetime_ps": 90, "percent_of_heat": 2.3}, {"branch": 2, "at": "q = (0, 0, 1/5)", "equivalent_wavevectors": 2, "frequency_cm-1": 15, "speed_km_per_s": 2.9, "lifetime_ps": 900, "percent_of_heat": 1.9}, {"branch": 1, "at": "q = (0, 0, 1/5)", "equivalent_wavevectors": 2, "frequency_cm-1": 15, "speed_km_per_s": 2.9, "lifetime_ps": 900, "percent_of_heat": 1.9}, {"branch": 3, "at": "q = (0, 0, 1/5)", "equivalent_wavevectors": 2, "frequency_cm-1": 31, "speed_km_per_s": 6.0, "lifetime_ps": 180, "percent_of_heat": 1.7}, {"branch": 1, "at": "q = (2/15, 0, 0)", "equivalent_wavevectors": 6, "frequency_cm-1": 44, "speed_km_per_s": 2.8, "lifetime_ps": 290, "percent_of_heat": 1.7}], "heat_capacity_weighted_anharmonic_linewidth_percent_of_frequency": 1.1, "cubic_forces_at_classical_thermal_displacements_percent_of_harmonic": 14, "four_phonon_percent_of_heat_carrying_phonons_scattering": 5, "tunnelling_percent_of_conductivity": 0}, "structure": {"cell": {"a": 3.417, "c": 12.996}, "sites": [["Hf", "3a", 0, 0, 0], ["H", "3a", 0, 0, 0.3091], ["H", "3a", 0, 0, 0.6067], ["S", "3a", 0, 0, 0.7957]], "relaxed_in": "r²SCAN", "starting_structure": "a calculated one from the Open Quantum Materials Database"}, "ground_state": {"method": "r²SCAN", "program": "dft", "energy_above_hull_meV_per_atom": 0, "magnetic_order": "none"}, "notes_on_the_results": {"notes": ["The conductivity would be 6% higher without four-phonon scattering, and 10% lower in the relaxation-time approximation.", "Our own correction for the longest sound waves, which phono3py's mesh samples poorly, gives 9% of the conductivity.", "By the fitted force constants, the lowest optical mode at Γ is 241 cm⁻¹, moving the atoms mostly perpendicular to c, with 82% of its kinetic energy on S and 16% on Hf; and the lowest mode of the waves that double the cell, at q = (0, 0, 3/2), is 71 cm⁻¹, moving the atoms mostly perpendicular to c, with 92% of its kinetic energy on Hf. A mode can be low because its atoms are heavy, so these shares needn't show which atom is held most loosely.", "A separate calculation of its harmonic spectrum, by frozen waves, found no imaginary mode at its own wavevectors.", "The remaining notes are on the crystal's structure and ground state.", "At its size, the gap in r²SCAN is typically 20 to 40% too narrow, by our tests, and can be under half the real one."]}, "run_times": {"this_property": ["Drawing of randomly displaced supercells: 1 s on 4 vCPUs (Intel Xeon).", "r²SCAN single point, 150 runs: from 6 s (16 atoms, 3×3×3 k-mesh) to 20 s (32 atoms, 18 k-points) on 4 vCPUs, summing to 27 min.", "r²SCAN single point, 4 runs (32 atoms): from 8 s to 12 s (both of those: 32 k-points) on 16 vCPUs (AMD EPYC), summing to 40 s.", "r²SCAN DFPT permittivity and Born charges with their ground state (4 atoms, 675 k-points, 3,200-point k-mesh for the density and further k-points of its own for the field's response): 53 s on 4 vCPUs (AMD EPYC).", "phono3py and FourPhonon, phonon Boltzmann transport with three-phonon scattering and randomly sampled four-phonon processes, after a fit of force constants to given forces (4 atoms, 3,375 three-phonon q-points): 2.2 min on 16 vCPUs (Intel Xeon).", "Together these used 2.6 vCPU-hours."]}}